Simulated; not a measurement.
{"formula": "SrCa2Ga3", "space_group": "Cmmm", "property": "plasma frequency and Fermi velocity", "method": {"name": "r²SCAN", "program": "The DFT code and BoltzTraP2 26.3.1", "known_error": "In our tests on 28 metals, its plasma frequencies missed the measured ones by 13% in the median and were mostly too high, most of all in the magnets Fe and FeSn, at 1.7 and 2.6 times the measured."}, "notes": ["BoltzTraP2 interpolated the bands from 224 irreducible k-points. The sums over the Fermi surface are at 300 K, without spin–orbit coupling. The plasma frequency is Drude's, unscreened. All electrons are taken to have one mean free path λ, which isn't calculated. Correlations that make electrons heavier are left out."], "structure": {"cell": {"a": 5.259, "b": 15.811, "c": 3.741}, "sites": [["Sr", "2a", 0, 0, 0], ["Ca", "4i", 0, 0.3344, 0], ["Ga", "2c", 0.5, 0, 0.5], ["Ga", "4j", 0, 0.1746, 0.5]], "relaxed_in": "r²SCAN", "starting_structure": "a calculated one from the Alexandria database"}, "values": {"plasma_frequency_eV": 5.69, "rms_fermi_velocity_1e5_m_per_s": 8.32, "resistivity_times_mean_free_path_1e-16_ohm_m2": 13.0, "lowest_plasma_frequency_eV": 5.48, "highest_plasma_frequency_eV": 5.89, "resistivity_times_mean_free_path_along_best_axis_1e-16_ohm_m2": 12.5, "resistivity_times_mean_free_path_along_worst_axis_1e-16_ohm_m2": 14.2}, "ground_state": {"method": "r²SCAN", "program": "dft", "energy_above_hull_meV_per_atom": 91, "magnetic_order": "none"}, "notes_on_the_results": {"notes": ["The plasma frequency is 5.89 eV along b, 5.69 along c and 5.48 along a, with a root mean square of 5.69. On their own k-mesh, these sums have 0.46 states per eV and atom at the Fermi level.", "The resistivity times λ is 12.5 × 10⁻¹⁶ Ω m² along b, 12.5 along c and 14.2 along a, with a harmonic mean of 13.0."]}, "run_times": {"this_property": ["r²SCAN single point with band energies (6 atoms, 288 k-points, bands at 100 k-points): 14 s on 4 vCPUs (AMD EPYC).", "r²SCAN single point with band energies, 2 runs (6 atoms, 288 k-points): 7 s (bands at 320 k-points) and 10 s (bands at 224 k-points) on 16 vCPUs (AMD EPYC).", "BoltzTraP2, band interpolation and Boltzmann transport, 2 runs (6 atoms, 5 bands): 9 s (224 irreducible k-points) and 11 s (100 irreducible k-points) on 4 vCPUs (AMD EPYC).", "Together these used 6.8 vCPU-minutes."]}}